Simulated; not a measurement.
{"material": "amorphous SiO₂/largely crystalline HfO₂ with an oxide layer of 75% Mg and 25% Ga", "family": "dipole layers between amorphous silica and largely crystalline hafnia", "design": {"dopant": "Ga", "codopant": "Mg", "share": 75}, "added_cations_1e14_per_cm2": {"Ga": 1.81, "Mg": 5.44}, "method": "Learned potentials made this structure. NEP89 quenched the two films, and PET-MAD relaxed them, and then, with every mass set to 25 u, melted the middle of the stack at 5000 K, held it at 3200 K for 4.5 ps, cooled it to 1400 K in 9 ps and then to 100 K, and relaxed it. r²SCAN at 500 eV (PAW, Γ point, dipole correction) then relaxed it for up to 12 steps, towards 0.12 eV/Å. Atoms tagged 0 stayed where the potentials put them, and those tagged 2 moved as one body. The undoped stacks' and crystalline oxides' values were calculated beforehand in the DFT code, with the same PAW files. A threshold shift is the vacuum step of a blank, which is the same stack with a layer of HfO₂, less this stack's.", "check_against_measurements": "This method missed its check: for six elements, differences between mean shifts were 0.32 V off, where 0.25 was allowed and predicting no change gives 0.44. That supports a large change's direction, and not its size. The other quantities are unchecked. No measured shift was compared for Ga.", "limits": "There is no silicon channel, gate metal or fixed charge, and the layer was put at the interface by hand. The potentials have no explicit long-range electrostatics. PET-MAD's energies favour large dipoles more than r²SCAN's do, so it probably exaggerates differences between layers. The slab's free faces can set its gap. The melt's height is fixed by an assumed volume for each oxide, which the added thickness mostly repeats.", "note": "This is one small glass. Its step scatters from glass to glass by 0.6 to 1.2 V, depending on the layer, so only the mean of many is a prediction. A state's shares are as the DFT code divides it among the atoms, and another division would give other shares.", "zero_of_the_shifts": "The blank only adds HfO₂ to HfO₂, which should shift nothing, yet its vacuum step lies 0.26 ± 0.05 V from that of the stack with no layer, for an unknown cause. So the zero of these shifts is unsure by about that much, and those from the blank were mostly more negative than the measured ones. This layer's mean shift is negative from the blank and positive from the stack with no layer, so the calculation doesn't show which way it moves a threshold.", "threshold_shift_of_all_cells_V": {"mean": -0.257, "standard_error": 0.077, "cells": 128, "mean_from_the_stack_with_no_layer": 0.007}, "r2SCAN": {"vacuum_step_hafnia_less_silica_eV": -0.879, "slab_gap_eV": 4.269, "highest_filled_state_shares": {"O": 0.96, "Si": 0.0, "Hf": 0.03, "Mg": 0.01, "Ga": 0.0}, "lowest_empty_state_shares": {"O": 0.62, "Si": 0.1, "Hf": 0.11, "Mg": 0.08, "Ga": 0.08}, "threshold_shift_V": -0.005, "largest_force_left_eV_per_angstrom": 0.11, "dopants": {"Ga": {"effective_coordination_number": 3.86, "oxygen_bond_angstrom": 1.84, "share_of_its_oxygens_on_Si": 0.62, "share_of_its_oxygens_on_Hf": 0.25}, "Mg": {"effective_coordination_number": 3.83, "oxygen_bond_angstrom": 2.002, "share_of_its_oxygens_on_Si": 0.37, "share_of_its_oxygens_on_Hf": 0.58}}, "Si_O_Si_bridges": 43, "oxygens_on_one_Si": 10, "O_O_bonds": 0}, "structure_from_the_learned_potentials": {"cell_angstrom": [10.5, 10.5, 28.0], "elements": "O Si O O O O Si O O O Si O O Si O O Si Si Si O O Si O O O Si Si O Si O O O Si O O Si Si O O Si O Si O Si O O O O Si Si O O Si O O Si O O Si O O O O O O O Si O O O Si O O O Hf O O O O O Hf O O Hf O O Hf O O O Hf O O O Hf O O O Hf O Hf O O O O O O O O O O O Hf O O Hf Hf Hf O O Hf O O Hf Hf Hf Hf Hf Hf Hf O O O Hf Hf Hf O O O O O O Hf O O O O Mg O O Mg O Ga O Mg Mg Ga O Mg O Mg", "tags": "01001000101100110111010010110011010010011000100000010010000101110110111111221222111211221221211221211122211212222211212222212122211111112111121211111111111111111", "positions_angstrom": [[7.891, 5.193, 6.303], [9.34, 1.788, 10.453], [6.822, 0.282, 8.032], [1.609, 0.13, 7.983], [1.943, 1.583, 10.254], [0.536, 1.276, 5.861], [8.693, 3.921, 6.967], [8.406, 7.182, 8.004], [8.601, 9.282, 17.677], [0.491, 7.145, 7.896], [8.89, 4.672, 10.069], [7.828, 1.735, 9.849], [2.058, 3.404, 5.353], [9.74, 7.282, 8.943], [9.726, 6.075, 10.082], [7.045, 8.952, 9.919], [4.563, 2.6, 8.241], [2.551, 7.949, 11.404], [2.218, 5.13, 11.594], [7.374, 4.934, 10.538], [5.439, 8.671, 7.736], [9.014, 1.857, 15.811], [3.94, 5.146, 5.214], [1.858, 6.798, 5.623], [2.3, 5.278, 9.955], [4.308, 0.776, 5.913], [6.01, 5.582, 11.114], [2.964, 7.725, 9.838], [6.03, 9.64, 8.886], [7.02, 7.79, 5.83], [3.434, 9.186, 11.943], [1.7, 0.324, 16.675], [7.302, 1.797, 8.299], [9.884, 8.71, 9.634], [4.41, 7.724, 5.468], [0.564, 7.515, 6.3], [7.011, 8.557, 11.485], [9.622, 7.086, 5.672], [4.414, 2.258, 5.164], [3.218, 2.287, 10.967], [6.24, 8.691, 18.574], [1.221, 1.483, 8.785], [6.127, 2.892, 8.339], [3.434, 6.524, 5.95], [5.719, 4.671, 12.449], [3.928, 3.719, 7.287], [5.436, 10.142, 5.555], [4.317, 1.161, 7.504], [8.194, 6.815, 6.424], [3.628, 3.622, 5.698], [8.135, 2.38, 7.015], [3.111, 6.501, 12.094], [0.884, 2.815, 6.282], [3.536, 6.479, 7.56], [10.158, 1.502, 9.084], [1.424, 10.497, 6.361], [8.848, 4.271, 8.528], [2.868, 0.084, 5.625], [5.616, 8.594, 6.119], [9.524, 3.388, 10.902], [0.703, 9.109, 6.042], [8.432, 8.666, 12.179], [2.863, 3.591, 11.909], [4.84, 10.219, 9.849], [10.112, 3.799, 6.194], [4.082, 2.81, 9.743], [3.454, 6.276, 9.207], [1.507, 2.741, 7.798], [4.863, 5.745, 9.913], [5.917, 9.661, 12.227], [4.56, 10.221, 11.435], [6.335, 7.105, 11.571], [9.676, 0.525, 15.166], [5.399, 2.302, 14.562], [10.075, 0.684, 21.307], [8.327, 10.068, 21.02], [6.586, 6.17, 19.192], [6.575, 9.746, 22.831], [8.326, 7.344, 20.828], [8.323, 2.095, 20.82], [8.469, 2.007, 18.666], [1.55, 5.487, 17.234], [3.011, 0.795, 19.199], [4.824, 8.599, 22.409], [7.837, 6.669, 17.03], [4.885, 6.156, 17.095], [1.324, 8.6, 22.412], [1.323, 4.822, 21.022], [3.145, 8.278, 17.91], [4.824, 10.069, 21.017], [8.324, 3.346, 22.406], [6.628, 1.045, 19.099], [8.325, 4.82, 21.02], [9.952, 6.546, 19.143], [8.238, 7.629, 18.729], [3.076, 2.053, 22.776], [3.079, 7.304, 22.785], [8.412, 2.809, 14.653], [6.574, 5.933, 21.311], [4.974, 0.747, 17.062], [7.427, 7.1, 15.112], [10.136, 0.975, 19.196], [4.822, 4.821, 21.021], [6.571, 7.305, 22.779], [6.573, 2.054, 22.774], [3.164, 6.0, 19.206], [9.293, 7.448, 14.648], [4.82, 7.346, 20.825], [5.671, 7.216, 14.149], [4.822, 2.095, 20.82], [10.071, 2.052, 22.779], [1.324, 10.07, 21.019], [3.074, 0.684, 21.305], [1.321, 7.348, 20.83], [2.141, 1.866, 14.403], [6.7, 10.123, 17.242], [8.326, 8.598, 22.411], [6.621, 3.571, 14.024], [3.073, 9.746, 22.832], [1.321, 2.097, 20.822], [4.823, 3.346, 22.406], [10.076, 9.745, 22.835], [10.072, 7.303, 22.788], [1.329, 6.968, 18.482], [10.074, 5.936, 21.314], [3.328, 4.727, 17.04], [1.322, 3.348, 22.408], [6.576, 0.682, 21.304], [3.073, 5.936, 21.313], [2.45, 8.77, 15.988], [6.87, 9.083, 15.541], [7.776, 1.354, 16.789], [3.422, 4.549, 15.074], [6.681, 4.967, 17.495], [4.697, 7.345, 18.707], [4.634, 1.895, 18.617], [6.573, 4.494, 22.834], [6.828, 5.001, 15.381], [8.055, 3.844, 18.314], [2.796, 2.848, 17.694], [0.942, 9.277, 14.616], [10.074, 4.493, 22.836], [1.363, 1.493, 18.188], [3.072, 4.494, 22.836], [4.072, 1.213, 11.846], [3.856, 9.834, 15.026], [2.484, 7.196, 14.83], [9.798, 9.02, 15.944], [0.69, 8.208, 17.109], [1.121, 5.133, 12.768], [5.388, 9.111, 14.196], [5.16, 3.688, 17.882], [9.947, 9.302, 11.328], [1.008, 8.201, 11.888], [2.086, 3.706, 13.915], [0.688, 7.334, 13.844], [1.005, 0.583, 14.864], [10.053, 2.355, 17.004], [4.009, 6.221, 14.112], [9.753, 0.652, 11.523], [3.922, 1.266, 15.325]]}, "structure_after_r2SCAN": {"cell_angstrom": [10.5, 10.5, 28.0], "elements": "O Si O O O O Si O O O Si O O Si O O Si Si Si O O Si O O O Si Si O Si O O O Si O O Si Si O O Si O Si O Si O O O O Si Si O O Si O O Si O O Si O O O O O O O Si O O O Si O O O Hf O O O O O Hf O O Hf O O Hf O O O Hf O O O Hf O O O Hf O Hf O O O O O O O O O O O Hf O O Hf Hf Hf O O Hf O O Hf Hf Hf Hf Hf Hf Hf O O O Hf Hf Hf O O O O O O Hf O O O O Mg O O Mg O Ga O Mg Mg Ga O Mg O Mg", "tags": "01001000101100110111010010110011010010011000100000010010000101110110111111221222111211221221211221211122211212222211212222212122211111112111121211111111111111111", "positions_angstrom": [[7.891, 5.193, 6.303], [9.318, 1.868, 10.436], [6.822, 0.282, 8.032], [1.609, 0.13, 7.983], [1.924, 1.565, 10.245], [0.536, 1.276, 5.861], [8.693, 3.921, 6.967], [8.406, 7.182, 8.004], [7.543, 9.479, 17.442], [0.491, 7.145, 7.896], [8.845, 4.734, 10.056], [7.811, 1.731, 9.847], [2.058, 3.404, 5.353], [9.74, 7.282, 8.943], [9.732, 6.105, 10.082], [6.967, 8.883, 9.935], [4.563, 2.6, 8.241], [2.402, 7.981, 11.384], [2.05, 5.128, 11.436], [7.333, 5.09, 10.453], [5.439, 8.671, 7.736], [8.1, 1.994, 15.608], [3.94, 5.146, 5.214], [1.858, 6.798, 5.623], [2.335, 5.284, 9.825], [4.308, 0.776, 5.913], [5.975, 5.723, 11.06], [2.834, 7.792, 9.817], [6.03, 9.64, 8.886], [7.02, 7.79, 5.83], [3.43, 9.153, 11.934], [0.702, 0.52, 16.371], [7.302, 1.797, 8.299], [9.836, 8.76, 9.543], [4.41, 7.724, 5.468], [0.564, 7.515, 6.3], [7.003, 8.62, 11.532], [9.622, 7.086, 5.672], [4.414, 2.258, 5.164], [3.168, 2.32, 10.956], [5.148, 8.867, 18.232], [1.221, 1.483, 8.785], [6.127, 2.892, 8.339], [3.434, 6.524, 5.95], [5.483, 4.68, 12.183], [3.928, 3.719, 7.287], [5.436, 10.142, 5.555], [4.317, 1.161, 7.504], [8.194, 6.815, 6.424], [3.628, 3.622, 5.698], [8.135, 2.38, 7.015], [2.793, 6.51, 12.064], [0.884, 2.815, 6.282], [3.536, 6.479, 7.56], [10.151, 1.539, 9.08], [1.424, 10.497, 6.361], [8.848, 4.271, 8.528], [2.868, 0.084, 5.625], [5.616, 8.594, 6.119], [9.438, 3.446, 10.891], [0.703, 9.109, 6.042], [8.474, 8.797, 12.095], [2.733, 3.623, 11.842], [4.8, 10.234, 9.783], [10.112, 3.799, 6.194], [4.066, 2.813, 9.738], [3.418, 6.379, 9.186], [1.507, 2.741, 7.798], [4.877, 6.048, 9.879], [5.855, 9.705, 12.179], [4.52, 10.233, 11.356], [6.427, 7.127, 11.8], [8.729, 0.67, 14.933], [4.529, 2.406, 14.296], [8.976, 0.871, 21.038], [7.229, 10.254, 20.752], [5.484, 6.352, 18.935], [5.477, 9.932, 22.563], [7.228, 7.531, 20.559], [7.224, 2.281, 20.552], [7.384, 2.158, 18.422], [0.418, 5.673, 17.013], [1.948, 0.897, 18.937], [3.726, 8.785, 22.14], [6.768, 6.816, 16.811], [3.786, 6.323, 16.808], [0.225, 8.787, 22.144], [0.225, 5.008, 20.754], [2.082, 8.475, 17.683], [3.726, 10.255, 20.749], [7.225, 3.532, 22.138], [5.558, 1.207, 18.826], [7.227, 5.006, 20.752], [8.857, 6.756, 18.876], [7.148, 7.826, 18.472], [1.977, 2.24, 22.508], [1.981, 7.491, 22.516], [7.651, 2.992, 14.429], [5.476, 6.12, 21.043], [3.957, 0.955, 16.78], [6.473, 7.157, 14.88], [9.043, 1.112, 18.948], [3.724, 5.007, 20.753], [5.473, 7.492, 22.511], [5.475, 2.24, 22.506], [2.082, 6.165, 18.925], [8.345, 7.536, 14.472], [3.722, 7.532, 20.556], [4.698, 7.242, 13.974], [3.724, 2.281, 20.552], [8.972, 2.238, 22.511], [0.225, 10.256, 20.751], [1.976, 0.871, 21.037], [0.223, 7.534, 20.562], [1.293, 1.906, 14.046], [5.663, 10.28, 16.903], [7.227, 8.784, 22.142], [5.845, 3.637, 13.871], [1.975, 9.933, 22.564], [0.222, 2.283, 20.554], [3.724, 3.532, 22.138], [8.978, 9.931, 22.567], [8.973, 7.489, 22.52], [0.227, 7.174, 18.219], [8.975, 6.122, 21.046], [2.197, 4.87, 16.976], [0.224, 3.534, 22.14], [5.478, 0.869, 21.036], [1.975, 6.122, 21.045], [1.447, 8.988, 15.782], [5.93, 9.183, 15.257], [6.787, 1.511, 16.492], [2.41, 4.604, 15.027], [5.59, 5.11, 17.281], [3.63, 7.522, 18.436], [3.552, 2.03, 18.366], [5.475, 4.68, 22.566], [5.856, 5.081, 15.213], [6.982, 3.993, 18.055], [1.677, 3.014, 17.599], [-0.025, 9.445, 14.32], [8.975, 4.679, 22.568], [0.288, 1.599, 17.951], [1.974, 4.68, 22.568], [3.999, 1.198, 11.803], [2.954, 9.91, 14.829], [1.469, 7.358, 14.687], [8.761, 9.193, 15.67], [-0.358, 8.445, 16.859], [0.741, 5.057, 12.328], [4.42, 9.111, 13.927], [4.061, 3.866, 17.738], [9.932, 9.465, 11.189], [0.888, 8.379, 11.797], [1.357, 3.744, 13.65], [-0.233, 7.609, 13.634], [0.043, 0.745, 14.524], [9.084, 2.506, 16.81], [3.063, 6.335, 14.359], [9.756, 0.772, 11.531], [3.04, 1.362, 14.996]]}, "run_times": ["melt and quench of 2 cells with the learned potential PET-MAD, 64 runs (161 atoms): 2,047 to 5,762 s each on 4 vCPUs (AMD EPYC, Intel Xeon).", "r²SCAN relaxation, 128 runs (161 atoms): 95 to 1,109 s each on 16 vCPUs (AMD EPYC, Intel Xeon).", "HSE06 single point, 4 runs (161 atoms): 437 to 727 s each on 16 vCPUs (AMD EPYC, Intel Xeon)."]}